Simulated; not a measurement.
{"formula": "Co3ZnAl2", "space_group": "P4/mmm", "property": "magnetic ground state among collinear orders", "method": {"name": "r²SCAN", "program": "dft", "known_error": "On metals of V to Ni other than oxides and halides in our tests, it told rightly whether a magnet has a net moment or is an antiferromagnet in 82 of 96, made strong magnets' net moments 14% too large on average, and gave moments to 13 of 22 that have no magnetic order. Its competing phases and elements may have used any of our builds. Put on one zero, their energies agreed within 0.13 meV per atom in nine of ten, but about one magnetic run in fifty ended in another state."}, "notes": ["The moments are spins alone, and a site's is that within a sphere whose radius is about 0.4 of its atom's shortest bond.", "A label such as Co1 counts that element's sites, in the structure's order.", "r²SCAN puts the magnetic metals Cr, Fe and Co too low in energy beside many of their compounds, so one that has been made can seem unstable, most of all where that element is among its competing phases.", "Plain r²SCAN's moments in the antiferromagnetic metals that we tested were about right where the measured ones are large, but 1 to 2 μB too high where those are about 2 μB or less. Plain r²SCAN also gives moments, small or large, to many metals that have no magnetic order."], "caution": "Some of these results are doubtful; see the notes after them.", "structure": {"cell": {"a": 2.825, "c": 8.576}, "sites": [["Co", "1a", 0, 0, 0], ["Co", "2g", 0, 0, 0.3296], ["Zn", "1d", 0.5, 0.5, 0.5], ["Al", "2h", 0.5, 0.5, 0.1674]], "relaxed_in": "r²SCAN", "starting_structure": "a calculated one from the Alexandria database"}, "values": {"magnetic_order": "antiferromagnetic", "kind_of_order_is_decided_in_this_method": true, "net_moment_μB_per_formula_unit": 0.0, "site_moments_μB": {"Co1": [0.4, -0.4], "Co2": [0.69, -0.69]}, "list_of_orders": [{"order": "the ground state's order (spins opposed in all of the Co1–Co1 pairs at 2.82 Å)", "energy_meV_per_magnetic_atom": -3.4}, {"order": "no moments", "energy_meV_per_magnetic_atom": 0}]}, "ground_state": {"method": "r²SCAN", "program": "dft", "energy_above_hull_meV_per_atom": 55}, "notes_on_the_results": {"notes": ["By their coarse meshes of k-points, the list's energies can be several meV off.", "Spins are opposed in all of the Co1–Co1 pairs at 2.82 Å and in all of the Co2–Co2 pairs at 2.82 Å. DFT often gives a metal weak moments that the real one lacks, so this one's may not be real.", "This is the lowest state found from 15 collinear starts. The list's distances and energies, per Co, are from rougher runs with fewer k-points, on the structure relaxed from parallel spins. With the two compared states relaxed and with the full k-points, this state lies 5.3 meV per Co below the state without moments."]}}